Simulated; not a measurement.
{"reaction": "[Hf(OH)₄(H₂O)₂] + C₇H₅NO₄ ⇌ [Hf(C₇H₃NO₄)(OH)₂(H₂O)₂] + 2 H₂O", "what": "Exchange of hydroxide, oxide or water for C₇H₅NO₄, to give Hf(IV) with 1 × dipicolinate, at a net charge of 0", "ligand": {"name": "dipicolinate", "as_a_neutral_molecule": "C₇H₅NO₄", "SMILES_without_its_movable_protons,_and_with_its_donors_numbered": "[n:1]1c(C([O-:4])=[O:5])cccc1C([O-:2])=[O:3]"}, "about": "An equilibrium in water at 25 °C and infinite dilution, of the sort that decides what wet etches, cleans and polishes dissolve and keep in solution. A complex here has one central atom, and is given in its lowest form found, with whatever number of bound waters that has. Ions and ligands are crossed to fill series, so many of these species would really precipitate, polymerise or react further, or form too slowly to be seen, and none of that is considered.", "series": ["Exchange of hydroxide, oxide or water for C₇H₅NO₄, to give M(IV) with 1 × dipicolinate, at a net charge of 0", "Exchange of hydroxide, oxide or water for L, with a charge of 0, to give Hf(IV) with 1 × L, at a net charge of 0", "Exchange of hydroxide, oxide or water for C₇H₅NO₄, to give Hf(IV) with n × dipicolinate, at a net charge of 0", "Exchange of hydroxide, oxide or water for C₇H₅NO₄, to give Hf(IV) with 1 × dipicolinate, at a net charge of q"], "method": {"solvent": "There are two models of the water, both inside a continuum. The fuller one gives each solute 12 explicit outer waters, beyond any that are bound to its centre. The other has no outer waters. The continuum has no hydrogen bonds, and hydrates small or highly charged ions too weakly, so without outer waters a reaction that neutralises charge is often too favourable by many powers of ten.", "structures": "The learned potential OrbMol-v2, with a cheap continuum and corrections from DFT, searched the number of bound waters, the donors, the protons' places, the shape and the conformation. The lowest forms were then relaxed in B3LYP-D4 by PySCF, in C-PCM water with SMD's radii, with def2-SVP on H to F, def2-TZVP on heavier atoms (less the main groups' f functions), and diffuse functions on N, chalcogens and halogens. They were ranked by their free energy in ωB97M-V, the main method, less 8 kJ/mol for each bound water, which is our estimate of its gain from outer waters. The lowest was given outer waters, as were any close second and any likely form with one or two more bound waters, which may last only among outer ones. The lowest of those was then taken, by that method and the potential's vibrations, or by DFT's own where those were in doubt. It's used in every method. The model with no outer waters uses the form from which that cluster was begun, which needn't be its own lowest. Except under its clusters, a species is described below as it is with no outer waters.", "outer_waters": "The learned potential searched about 250 arrangements of the outer waters on that form, and B3LYP-D4 relaxed the whole of the likeliest cluster in which the solute keeps its protons and ligands. Its vibrations are from one-sided differences of DFT's forces, less the potential's estimate of their anharmonic error. A solute X has the chemical potential of X(H₂O)₁₂, less that of (H₂O)₁₂ at a twelfth of the liquid's concentration. One minimum so stands for the liquid's many arrangements. Bound waters may come off as it relaxes, which leaves more than 12 outer ones, and those further ones are subtracted at water's own chemical potential. The solute's conformation isn't searched again among the waters, so it may keep an inner hydrogen bond that they would really open. A free ligand, or an ion with only water's ligands, usually has the mean of two or three independent searches. Any CCSD(T) value with outer waters is ωB97M-V's, plus what CCSD(T) changes in the reaction without them, in which each proton is for this counted as H₃O⁺ less H₂O. There is none if a species has another form among the waters.", "free_energies": "All methods share the terms for nuclear motion: a rigid rotor with B3LYP-D4's unscaled harmonic vibrations, from differences of its forces, with Grimme's free-rotor entropy for modes under about 100 cm⁻¹. Small imaginary wavenumbers, which waters' nearly free turns often give, count as real. The terms include the spin's multiplicity and the symmetry number, which for a complex and its clusters is that of its donors on the nearest ideal polyhedron, halved if it's chiral and its ligand isn't. A linear complex has the whole molecule's, if that is larger. Other forms, conformers and orbital degeneracy aren't counted. Solutes are at 1 mol/L, and water is the pure liquid.", "stand_ins": "So it searched again, with a closed-shell element standing in for the centre, for the outer waters of [Hf(OH)₄(H₂O)₂], and for the outer waters of [Hf(C₇H₃NO₄)(OH)₂(H₂O)₂]. DFT relaxed both results with the real element, and the second was taken if it was clearly lower or a new form.", "energies": "Final energies are single points by PySCF, in the def2-TZVPD basis with density fitting, in SMD's continuum of water at 25 °C, with SMD18's radii for Br and I and at least 2 Å for each metal. Elements past Kr have def2's scalar-relativistic core potentials, and there is no other relativity, no spin–orbit coupling and no counterpoise correction. The second continuum is C-PCM, with 1.2 times the van der Waals radii (1.32 Å for H, and at least 2.4 Å for metals) and no surface tensions. The values in a vacuum are on the same structures. There most ions with two or more negative charges don't bind their last electrons, which only the basis holds in.", "water": "With outer waters, a water molecule's chemical potential is the step from (H₂O)₁₂ to (H₂O)₁₃, by the means of about 16 searches of each. Without them, it's that of one molecule in the continuum, at 55.34 mol/L.", "properties": "Charges, spins and Wiberg's bond orders are of ωB97M-V's orbitals in SMD, in intrinsic atomic orbitals that are built on the free atoms' Hartree–Fock orbitals. The frontier levels are that calculation's too, where the lowest empty one is often a diffuse state, and the dipole is about the centre of mass.", "tests": "Of 464 species that were searched again with twice the starts, 13 came out over 14 kJ/mol lower with outer waters, which is 2.5 powers of ten in a constant, and 13 as much higher. The largest fall was 25 kJ/mol. Of 925 searches of outer waters on ions that had several, 1 ended over 25 kJ/mol above their middle one, or the lower of two. Such a stray is left out, but wouldn't be noticed in a complex with a ligand, which nearly always has only one. In 189 reactions with no outer waters, ωB97M-V/def2-QZVPPD was 2.9 kJ/mol from the main method on average (4.2% of their free energies' mean size). In 189 reactions with no outer waters, ωB97M-V by Psi4 was 0.9 kJ/mol from the main method on average (1.3% of their free energies' mean size).", "runs": "The runs below include those on rival forms, whose warnings needn't apply to the forms that are used."}, "results": [{"model": "with 12 outer waters", "equation": "[Hf(OH)₄(H₂O)₂] + C₇H₅NO₄ ⇌ [Hf(C₇H₃NO₄)(OH)₂(H₂O)₂] + 2 H₂O", "known_error": "We found too few measured constants of this sort to check it. As a rough guide, this is the check of our binding constants. Against 553 binding constants that were measured, or follow from measured constants, ωB97M-V's values with 12 outer waters were 2.5 powers of ten off on average (50% of their mean size), with a mean error of +1.8.", "scatter": "Independent searches of one solute's outer waters scatter by about 6 kJ/mol, which here is a standard deviation of about 1.3 in the value.", "log₁₀ K of exchange": {"ωB97M-V": 20.8, "PBE0-D3(BJ)": 20.2, "r²SCAN-D4": 19.9}, "agreement": "The 3 methods agree in sign, and span 0.9, or 4% of ωB97M-V's value. They share the structures and the model of the water, whose errors aren't in that spread."}, {"model": "with no outer waters", "equation": "[Hf(OH)₄(H₂O)₂] + C₇H₅NO₄ ⇌ [Hf(C₇H₃NO₄)(OH)₂(H₂O)₂] + 2 H₂O", "known_error": "We found too few measured constants of this sort to check it. As a rough guide, this is the check of our binding constants. Against 553 binding constants that were measured, or follow from measured constants, ωB97M-V's values with no outer waters were 9.3 powers of ten off on average (185% of their mean size), with a mean error of +9.3.", "log₁₀ K of exchange": {"ωB97M-V": 19.2, "PBE0-D3(BJ)": 18.8, "r²SCAN-D4": 18.4, "LC-ωPBE-D3(BJ)": 20.2}, "agreement": "The 4 methods agree in sign, and span 1.8, or 9% of ωB97M-V's value. They share the structures and the model of the water, whose errors aren't in that spread.", "in_another_continuum": {"ωB97M-V in C-PCM": 19.2}}], "free_energy's_parts_kJ_per_mol": {"ωB97M-V energy in a vacuum": -127.5, "ωB97M-V SMD solvation": 18.8, "B3LYP-D4 nuclear motion, with spin and symmetry": -1.0, "total with no outer waters": -109.7, "ωB97M-V change to the model with outer waters": -8.9, "total with 12 outer waters": -118.5}, "species": [{"species": "[Hf(OH)₄(H₂O)₂]", "spin": "singlet", "coordination_number": 6, "shape": "distorted octahedral", "opposite_each_other": ["H₂O and OH", "H₂O and OH", "OH and OH"], "bonds_to_the_centre": [{"donor": "OH", "B3LYP-D4_lengths_Å": [2.021, 2.024, 2.038, 2.04], "ωB97M-V_bond_orders": [0.82, 0.81, 0.76, 0.76]}, {"donor": "H₂O", "B3LYP-D4_lengths_Å": [2.356, 2.368], "ωB97M-V_bond_orders": [0.29, 0.28]}], "ωB97M-V_charges_e": {"Hf": 1.69, "H₂O, on average": 0.17, "OH, on average": -0.51}, "most_positive_proton": {"on": "O", "ωB97M-V_charge_e": 0.435, "B3LYP-D4_bond_length_Å": 0.971}, "ωB97M-V_levels_eV": {"highest filled": -10.552, "lowest empty": 0.599}, "ωB97M-V_dipole_D": 15.72, "ωB97M-V_SMD_solvation_energy_kJ_per_mol": -217.2, "B3LYP-D4_zero_point_energy_kJ_per_mol": 253.5, "symmetry_number": 2, "searched": {"relaxations by the learned potential": 264, "constitutions ranked by DFT": 9, "forms that DFT began to relax": 6}, "other_forms": [{"form": "[Hf(OH)₄(H₂O)]", "spin": "singlet", "shape": "trigonal bipyramidal", "donors": {"OH": 4, "H₂O": 1}, "free_energy_above_it_with_no_outer_waters_kJ_per_mol": {"ωB97M-V": 10.7, "PBE0-D3(BJ)": 4.7, "r²SCAN-D4": 11.2, "LC-ωPBE-D3(BJ)": 7.1}}], "its_clusters_with_outer_waters": [{"hydrogen_bonds_given_to_the_outer_waters": 7, "hydrogen_bonds_taken_from_them": 5, "ωB97M-V_charge_on_them_e": 0.03, "B3LYP-D4_bonds_to_the_centre_Å": {"OH": [1.998, 2.036, 2.067, 2.097], "H₂O": [2.283, 2.369]}, "ωB97M-V_chemical_potential_less_that_with_no_outer_waters_kJ_per_mol": -18.2}, {"hydrogen_bonds_given_to_the_outer_waters": 8, "hydrogen_bonds_taken_from_them": 5, "ωB97M-V_charge_on_them_e": 0.0, "B3LYP-D4_bonds_to_the_centre_Å": {"OH": [2.013, 2.021, 2.071, 2.114], "H₂O": [2.293, 2.334]}, "ωB97M-V_chemical_potential_less_that_with_no_outer_waters_kJ_per_mol": -17.4}, {"hydrogen_bonds_given_to_the_outer_waters": 6, "hydrogen_bonds_taken_from_them": 4, "ωB97M-V_charge_on_them_e": 0.13, "B3LYP-D4_bonds_to_the_centre_Å": {"OH": [2.0, 2.057, 2.061, 2.087], "H₂O": [2.28, 2.326]}, "ωB97M-V_chemical_potential_less_that_with_no_outer_waters_kJ_per_mol": -18.5}]}, {"species": "C₇H₅NO₄", "spin": "singlet", "the_ligands'_movable_protons_are_on": {"carboxyl O": 2}, "most_positive_proton": {"on": "O", "ωB97M-V_charge_e": 0.436, "B3LYP-D4_bond_length_Å": 0.976}, "ωB97M-V_most_negative_donor's_charge_e": -0.59, "ωB97M-V_levels_eV": {"highest filled": -10.201, "lowest empty": -0.025}, "ωB97M-V_dipole_D": 5.07, "ωB97M-V_SMD_solvation_energy_kJ_per_mol": -55.7, "B3LYP-D4_zero_point_energy_kJ_per_mol": 309.1, "symmetry_number": 1, "searched": {"relaxations by the learned potential": 440, "constitutions ranked by DFT": 4, "forms that DFT began to relax": 10}, "other_forms": [{"form": "C₇H₅NO₄", "spin": "singlet", "the_ligands'_movable_protons_are_on": {"ring N": 1, "carboxyl O": 1}, "free_energy_above_it_with_no_outer_waters_kJ_per_mol": {"ωB97M-V": 14.4, "PBE0-D3(BJ)": 11.4, "r²SCAN-D4": 8.9, "LC-ωPBE-D3(BJ)": 10.7}}], "forms_compared_with_outer_waters": {"about": "Each is from its own search, and as DFT left it. Their free energies are by ωB97M-V and the learned potential's vibrations, and are unsure by about 10 kJ/mol. ", "forms": [{"form": "C₇H₅NO₄", "spin": "singlet", "the_ligands'_movable_protons_are_on": {"carboxyl O": 2}, "free_energy_kJ_per_mol": 0}, {"form": "C₇H₅NO₄", "spin": "singlet", "the_ligands'_movable_protons_are_on": {"ring N": 1, "carboxyl O": 1}, "free_energy_kJ_per_mol": 3}]}, "its_clusters_with_outer_waters": [{"hydrogen_bonds_given_to_the_outer_waters": 2, "hydrogen_bonds_taken_from_them": 2, "ωB97M-V_charge_on_them_e": 0.13, "ωB97M-V_chemical_potential_less_that_with_no_outer_waters_kJ_per_mol": 10.1}, {"hydrogen_bonds_given_to_the_outer_waters": 2, "hydrogen_bonds_taken_from_them": 4, "ωB97M-V_charge_on_them_e": 0.05, "ωB97M-V_chemical_potential_less_that_with_no_outer_waters_kJ_per_mol": 12.8}, {"hydrogen_bonds_given_to_the_outer_waters": 2, "hydrogen_bonds_taken_from_them": 5, "ωB97M-V_charge_on_them_e": 0.07, "ωB97M-V_chemical_potential_less_that_with_no_outer_waters_kJ_per_mol": 7.5}]}, {"species": "[Hf(C₇H₃NO₄)(OH)₂(H₂O)₂]", "spin": "singlet", "coordination_number": 7, "shape": "pentagonal bipyramidal", "opposite_each_other": ["H₂O and OH", "H₂O and carboxyl O of C₇H₃NO₄"], "bonds_to_the_centre": [{"donor": "carboxyl O of C₇H₃NO₄", "B3LYP-D4_lengths_Å": [2.191, 2.227], "ωB97M-V_bond_orders": [0.47, 0.42]}, {"donor": "ring N of C₇H₃NO₄", "B3LYP-D4_lengths_Å": [2.338], "ωB97M-V_bond_orders": [0.36]}, {"donor": "OH", "B3LYP-D4_lengths_Å": [1.988, 2.041], "ωB97M-V_bond_orders": [0.9, 0.79]}, {"donor": "H₂O", "B3LYP-D4_lengths_Å": [2.289, 2.29], "ωB97M-V_bond_orders": [0.35, 0.32]}], "ωB97M-V_charges_e": {"Hf": 1.7, "C₇H₃NO₄": -1.16, "OH, on average": -0.47, "H₂O, on average": 0.2}, "most_positive_proton": {"on": "O", "ωB97M-V_charge_e": 0.447, "B3LYP-D4_bond_length_Å": 0.971}, "ωB97M-V_levels_eV": {"highest filled": -10.208, "lowest empty": -0.139}, "ωB97M-V_dipole_D": 10.32, "ωB97M-V_SMD_solvation_energy_kJ_per_mol": -192.5, "B3LYP-D4_zero_point_energy_kJ_per_mol": 443.7, "symmetry_number": 0.5, "searched": {"relaxations by the learned potential": 264, "constitutions ranked by DFT": 32, "forms that DFT began to relax": 9}, "other_forms": [{"form": "[Hf(C₇H₃NO₄)(OH)₂(H₂O)₃]", "spin": "singlet", "shape": "dodecahedral", "donors": {"ring N of C₇H₃NO₄": 1, "carboxyl O of C₇H₃NO₄": 2, "OH": 2, "H₂O": 3}, "free_energy_above_it_with_no_outer_waters_kJ_per_mol": {"ωB97M-V": 19.4, "PBE0-D3(BJ)": 27.3, "r²SCAN-D4": 19.5, "LC-ωPBE-D3(BJ)": 26.7}}, {"form": "[Hf(C₇H₃NO₄)(OH)₂(H₂O)]", "spin": "singlet", "shape": "octahedral", "donors": {"ring N of C₇H₃NO₄": 1, "carboxyl O of C₇H₃NO₄": 2, "OH": 2, "H₂O": 1}, "free_energy_above_it_with_no_outer_waters_kJ_per_mol": {"ωB97M-V": 21.9, "PBE0-D3(BJ)": 14.9, "r²SCAN-D4": 21.6, "LC-ωPBE-D3(BJ)": 16.3}}], "B3LYP-D4_harmonic_wavenumbers_cm⁻¹": "41 47 76 87 96 102 119 135 157 161 171 181 184 192 197 203 220 234 254 264 281 301 313 320 326 354 396 436 446 491 512 539 545 559 585 591 602 681 701 747 782 821 837 881 942 974 1050 1051 1090 1152 1212 1217 1319 1388 1398 1463 1508 1531 1572 1637 1652 1673 1686 3212 3231 3233 3744 3747 3826 3828 3829 3840", "B3LYP-D4_atoms_Å": "Hf 0.000 0.000 0.000; N -1.938 1.305 0.079; C -2.231 1.988 1.191; C -1.185 1.842 2.273; O -1.311 2.408 3.360; O -0.192 1.092 1.932; C -3.396 2.747 1.288; C -4.259 2.779 0.188; C -3.937 2.062 -0.969; C -2.751 1.330 -0.980; C -2.237 0.504 -2.136; O -1.103 -0.066 -1.892; O -2.866 0.414 -3.190; H -3.615 3.296 2.203; H -5.180 3.364 0.231; H -4.585 2.067 -1.846; O -0.956 -1.573 0.751; O 1.869 -0.319 1.283; O 0.834 2.034 -0.642; O 1.384 -0.884 -1.213; H -1.492 -1.617 1.554; H 2.719 -0.455 0.835; H 2.019 0.285 2.029; H 0.797 2.802 -0.048; H 1.687 2.077 -1.105; H 1.124 -1.035 -2.132", "forms_compared_with_outer_waters": {"about": "Each is from its own search, and as DFT left it. Their free energies are by ωB97M-V and the learned potential's vibrations, and are unsure by about 10 kJ/mol. ", "forms": [{"form": "[Hf(C₇H₃NO₄)(OH)₂(H₂O)₂]", "spin": "singlet", "shape": "pentagonal bipyramidal", "donors": {"ring N of C₇H₃NO₄": 1, "carboxyl O of C₇H₃NO₄": 2, "OH": 2, "H₂O": 2}, "free_energy_kJ_per_mol": 0}, {"form": "[Hf(C₇H₃NO₄)(OH)₂(H₂O)₃]", "spin": "singlet", "shape": "dodecahedral", "donors": {"ring N of C₇H₃NO₄": 1, "carboxyl O of C₇H₃NO₄": 2, "OH": 2, "H₂O": 3}, "free_energy_kJ_per_mol": 25}]}, "its_clusters_with_outer_waters": [{"hydrogen_bonds_given_to_the_outer_waters": 5, "hydrogen_bonds_taken_from_them": 5, "ωB97M-V_charge_on_them_e": 0.06, "B3LYP-D4_bonds_to_the_centre_Å": {"carboxyl O of C₇H₃NO₄": [2.198, 2.218], "ring N of C₇H₃NO₄": [2.358], "OH": [2.028, 2.065], "H₂O": [2.226, 2.229]}, "ωB97M-V_chemical_potential_less_that_with_no_outer_waters_kJ_per_mol": -34.8}], "the_first_cluster's_B3LYP-D4_atoms_Å": "Hf 0.000 0.000 0.000; N -1.803 1.513 -0.137; C -2.064 2.322 0.893; C -1.070 2.166 2.016; O -1.202 2.778 3.086; O -0.114 1.355 1.752; C -3.148 3.198 0.872; C -3.958 3.221 -0.269; C -3.665 2.377 -1.345; C -2.565 1.527 -1.233; C -2.084 0.558 -2.282; O -1.062 -0.133 -1.919; O -2.641 0.471 -3.383; H -3.345 3.846 1.727; H -4.813 3.897 -0.320; H -4.270 2.374 -2.252; O -1.233 -1.212 1.060; O 1.798 -0.335 1.274; O 1.068 1.720 -0.926; O 1.073 -1.452 -1.003; H -1.320 -2.150 0.836; H 2.592 -0.757 0.863; H 2.120 0.302 1.967; H 1.785 2.126 -0.355; H 1.515 1.508 -1.802; H 0.984 -1.524 -1.975; O 2.420 1.096 -3.107; H 2.094 0.208 -3.383; H 3.252 0.944 -2.605; O 1.167 -3.808 0.484; H 1.080 -2.982 -0.050; H 1.182 -3.509 1.423; O 1.261 -1.340 -3.813; H 1.791 -1.989 -4.298; H 0.430 -1.222 -4.341; O 3.637 -1.489 -0.337; H 3.900 -2.418 -0.142; H 2.730 -1.559 -0.749; O -1.066 -0.915 -5.191; H -1.672 -0.465 -4.554; H -1.515 -1.741 -5.425; O 4.520 0.896 -1.230; H 5.465 0.944 -1.438; H 4.360 -0.026 -0.905; O -0.537 -1.244 3.754; H -0.183 -0.377 4.044; H -0.820 -1.126 2.816; O 0.513 1.288 4.672; H 0.499 1.517 5.614; H -0.105 1.919 4.227; O 1.403 -3.086 3.174; H 2.255 -2.626 3.202; H 0.738 -2.396 3.433; O 3.138 2.631 0.486; H 3.061 2.268 1.392; H 3.762 2.038 0.009; O 2.730 1.408 3.078; H 3.511 1.093 3.556; H 1.993 1.423 3.741; O 3.858 -4.216 0.150; H 2.876 -4.171 0.292; H 4.224 -4.483 1.006"}], "run_times": ["a search by a learned potential (OrbMol-v2, with a cheap continuum), with single points by B3LYP-D4 in C-PCM water in PySCF, 2 runs (3 to 18 atoms): 18 to 164 s each on 8 vCPUs (AMD EPYC).", "relaxation of the likeliest forms by B3LYP-D4 in C-PCM water, in PySCF, 3 runs (17 to 18 atoms): 269 to 314 s each on 8 vCPUs (AMD EPYC, Intel Xeon).", "a search by a learned potential (OrbMol-v2, with a cheap continuum), with single points and forces by B3LYP-D4 in C-PCM water in PySCF (21 atoms): 214 s on 8 vCPUs (AMD EPYC).", "relaxation of the likeliest forms by B3LYP-D4 in C-PCM water, in PySCF (3 atoms): 17 s on 4 vCPUs (AMD EPYC).", "vibrations by B3LYP-D4 in C-PCM water, in PySCF, 2 runs (3 to 12 atoms): 5 to 464 s each on 4 vCPUs (AMD EPYC).", "def2-TZVPD single points in PySCF, in four functionals in SMD water, and in ωB97M-V also in C-PCM and a vacuum, 9 runs (3 to 17 atoms): 11 to 463 s each on 4 vCPUs (AMD EPYC).", "vibrations by B3LYP-D4 in C-PCM water, in PySCF, 6 runs (15 to 29 atoms): 154 to 2,216 s each on 16 vCPUs (AMD EPYC, Intel Xeon).", "a search for forms with more bound waters by a learned potential (OrbMol-v2, with a cheap continuum), with single points by B3LYP-D4 in C-PCM water in PySCF (21 atoms): 96 s on 8 vCPUs (AMD EPYC).", "a search of outer waters by a learned potential (OrbMol-v2, with a cheap continuum), 11 runs (51 to 65 atoms): 575 to 1,783 s each on 32 vCPUs (AMD EPYC, Intel Xeon).", "relaxation with outer waters by B3LYP-D4 in C-PCM water, in PySCF, 12 runs (51 to 53 atoms): 573 to 1,819 s each on 16 vCPUs (AMD EPYC, Intel Xeon).", "a search of outer waters by a learned potential (OrbMol-v2, with a cheap continuum), with a closed-shell stand-in for the centre, 5 runs (51 to 65 atoms): 645 to 1,910 s each on 32 vCPUs (AMD EPYC, Intel Xeon).", "vibrations with outer waters by B3LYP-D4 in C-PCM water, in PySCF, 16 runs (51 to 62 atoms): 1,506 to 3,888 s each on 32 vCPUs (AMD EPYC, Intel Xeon).", "def2-TZVPD single points in PySCF, in three functionals in SMD water, 3 runs (51 atoms): 943 to 1,152 s each on 16 vCPUs (AMD EPYC, Intel Xeon).", "a search by a learned potential (OrbMol-v2, with a cheap continuum), with single points by B3LYP-D4 in C-PCM water in PySCF, 2 runs (17 atoms): 236 to 262 s each on 16 vCPUs (AMD EPYC).", "def2-TZVPD single points in PySCF, in three functionals in SMD water, 7 runs (53 to 62 atoms): 711 to 1,317 s each on 32 vCPUs (AMD EPYC, Intel Xeon).", "a search by a learned potential (OrbMol-v2, with a cheap continuum), with single points and forces by B3LYP-D4 in C-PCM water in PySCF (35 atoms): 1,087 s on 16 vCPUs (AMD EPYC).", "relaxation of the likeliest forms by B3LYP-D4 in C-PCM water, in PySCF (29 atoms): 1,199 s on 16 vCPUs (AMD EPYC).", "def2-TZVPD single points in PySCF, in four functionals in SMD water, and in ωB97M-V also in C-PCM and a vacuum, 4 runs (23 to 29 atoms): 864 to 1,237 s each on 8 vCPUs (AMD EPYC, Intel Xeon).", "relaxation with outer waters by B3LYP-D4 in C-PCM water, in PySCF, 4 runs (62 to 65 atoms): 1,090 to 1,895 s each on 32 vCPUs (AMD EPYC).", "def2-TZVPD single points in PySCF, in three functionals in SMD water (65 atoms): 1,355 s on 60 vCPUs (Intel Xeon)."]}